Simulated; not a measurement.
{"property": "core-level binding energies and their shifts (XPS)", "surface": "α-cristobalite SiO₂(101) with 4.9 single silanols per nm²", "species": "SiMe(OMe)3 (trimethoxy(methyl)silane), adsorbed whole. No atom of it is within bonding distance of the surface. It accepts 3 hydrogen bonds.", "structure_from": "r²SCAN+rVV10 in our DFT code relaxed it, after a search with a learned potential. It's the lowest structure found in which the adsorbate stays whole, and its reactions, which may lead lower, weren't searched for. In that functional it lies at -1.10 eV from the clean slab and the free adsorbate.", "series": ["Core levels after adsorption of the methoxysilanes on α-cristobalite SiO₂(101) with 4.9 single silanols per nm², changing the number of methoxy groups", "Core levels after adsorption of SiMe(OMe)3 on the metals, nitrides and oxides that meet in selective deposition, changing the surface"], "slab": "The slab was cut from the bulk crystal, with two sheets of tetrahedra. Its lowest layers are held at the bulk's places, and their cut bonds are capped with H. Its top was annealed with the learned potential PET-MAD-S 1.6, and r²SCAN+rVV10 then chose among several forms. Here its cell has 67 O, 33 Si, 28 H and 4 C in all, on 1.63 nm², which makes 0.61 of the added species per nm².", "definition": "A binding energy is the energy that takes one electron out of that atom's core shell, with the other electrons relaxed and the nuclei held, as in the main line of an X-ray photoelectron spectrum (XPS). It counts from the clean face's vacuum level, with the substrate's own lines held where they are on the clean face, as spectra are aligned in practice. A measured spectrum counts from the sample's Fermi level, and so lies several eV lower, so it's the distances between the lines here, the substrate's included, that compare with one. A shift is this line less the other, so that a positive one is a higher binding energy. Its initial-state part is the change in the depth of the shell's Kohn–Sham level without a hole, and its final-state part is the rest, which is negative where the hole is better screened. Satellites, multiplets and vibrations are left out.", "method": "Plane-wave PAW DFT in VASP 6.6.1, in r²SCAN, HSE06 and PBEsol, all on that one structure, with a cutoff of 450 eV, real-space projectors, Gaussian smearing of 0.05 eV, the Γ point, and the Coulomb kernel cut off across the vacuum. The PAW files are O, Si_GW, H and C. Each energy is the difference of two self-consistent total energies, with and without the hole (ΔSCF). The hole is spherical and has no spin, and the rest of the core is frozen. The runs have no spin. The electron leaves the slab. Our own classical correction turns the thin slab, with a hole in every cell, into a thick solid with one hole. It treats the hole as a charge in a layered dielectric (after Komsa and Pasquarello, Phys. Rev. Lett. 110, 095505, 2013), whose permittivity is the slab's own answer to a field in r²SCAN. With a hole the bands' fillings are held, with few or no empty bands, so VASP's warnings of too few bands and of their order are expected. The energy is minimised until a step gains under 3 meV, or for at most 16 steps (twice, if those still gain over 30), in PBEsol from the ground state's orbitals, and then in each other functional from the last one's. That aims at the state which grows out of the ground state, though where the hole pulls an empty level down, electrons can drift into it. Charges are Bader's, from critic2, and count the hole's own. They're only a rough guide to a shift, since a hole makes its atom's basin swell, and the border between two atoms of one element moves easily. So a species' gain of Bader electrons overstates what the hole draws from the slab, most of all where its atom is bonded to the surface. A bond here is a distance within about 0.4 Å of the sum of two covalent radii.", "scale": "The calculation gives only differences, so each functional is made to match one measured line of each element, which no shift depends on: Si 2p3/2 at 107.1 eV in SiH4 gas (our estimate from the 107.3 eV that Ozaki et al., 2016 give for Si 2p, which we take for the doublet's centre); O 1s at 539.9 eV in H2O gas (as given by Ozaki et al., 2016); C 1s at 290.84 eV in CH4 gas (as given by Wang and Chong, 2025).", "known_errors": "Our lab check was on OH, water and small molecules on oxides, half of them on TiO₂. r²SCAN missed 14 measured shifts between two lines of one element in one sample by 0.30 eV on average, or 11% of their mean size (HSE06 by 0.31 eV and PBEsol by 0.29 eV), and by 1.1 at most, and had the right sign in 14 of the 14 of 0.2 eV or more. It missed 4 distances between lines of unlike elements by 0.34 eV on average, or 0.16% (HSE06 by 0.26 eV and PBEsol by 0.53 eV), and by 0.5 at most. That met our own marks. It had no case like this one, with such a species on this sort of substrate, so these values' errors may be larger. On the molecules by which we chose the PAW files, r²SCAN's shifts differed on average from those of all-electron PySCF, whose whole core relaxes, by 0.18 eV for Si (7%; 6 molecules; 0.11 eV in the final-state part alone), 0.03 eV for O (2%; 8 molecules; 0.05 eV in the final-state part alone) and 0.05 eV for C (1%; 10 molecules; 0.03 eV in the final-state part alone). In tests on a few insulators and semiconductors, a line moved by 0.03 eV on average and 0.16 at most with the holes twice as far apart, at the same coverage (21 holes, in PBEsol); by 0.03 eV on average and 0.10 at most with a thicker slab (9 holes, in PBEsol); by 0.01 eV on average and 0.08 at most with a finer k-mesh (15 holes, in PBEsol); by 0.03 eV on average and 0.13 at most with a cutoff of 600 eV and exact projectors (9 holes, in r²SCAN). Between our thin slabs of one compound, the distance of the substrate's own lines from each other varies by up to about 0.4 eV (0.7 in SrTiO₃). No shift of a surface species from a free molecule was checked against measurements, and such a one also has the error of the face's vacuum level. The lines are for this coverage, and include the field of the species in the other cells. In three PBEsol tests outside metals, a quarter of the coverage moved a line by 0.14 to 0.37 eV, or 14 to 27% of the species' change to the vacuum level. A line also depends on its structure: bonds 0.02 Å shorter moved one molecule's Hf 4f by 0.22 eV.", "substrate": {"about": "Its own lines are of a hole on one atom near the clean slab's middle, which is only 4 Å under its outermost atoms, moved by their initial-state shifts to the mean of that element's atoms there.", "binding_energy_eV": {"Si 2p3/2": {"r²SCAN": 108.64, "HSE06": 108.69, "PBEsol": 108.4}, "O 1s": {"r²SCAN": 537.97, "HSE06": 537.95, "PBEsol": 537.94}}, "electronic_permittivity_in_the_slab's_middle_in_r²SCAN": 2.2, "change_of_the_vacuum_level_from_the_clean_face's_in_r²SCAN_eV": -0.89}, "lines": [{"line": "Si 2p3/2", "atom": "Si1", "which_is": "Si in SiMe(OMe)3 (which has no bond to the surface), bonded to 3 O and C", "atoms_like_it_with_itself": 1, "bond_lengths_ang": {"O": [1.63, 1.64, 1.64], "C": [1.85]}, "height_over_the_clean_face's_outermost_heavy_atom_ang": 2.1, "binding_energy_eV": {"r²SCAN": 108.25, "HSE06": 108.29, "PBEsol": 108.11}, "shifts": [{"from": "the substrate's own line", "eV": {"r²SCAN": -0.39, "HSE06": -0.4, "PBEsol": -0.29}, "initial-state_part_in_r²SCAN_eV": -0.36, "final-state_part_in_r²SCAN_eV": -0.03}, {"from": "free SiMe(OMe)3's Si bonded to 3 O and C", "eV": {"r²SCAN": 0.94, "HSE06": 0.95, "PBEsol": 0.9}, "initial-state_part_in_r²SCAN_eV": 1.58, "final-state_part_in_r²SCAN_eV": -0.64}], "in_r²SCAN": {"bader_charge_without_and_with_the_hole_e": [3.1, 2.98], "species'_gain_of_bader_electrons_with_the_hole": 0.07, "correction_for_the_hole's_images_already_included_eV": 2.29}}, {"line": "O 1s", "atom": "O2", "which_is": "O in SiMe(OMe)3 (which has no bond to the surface), bonded to C and Si", "atoms_like_it_with_itself": 3, "bond_lengths_ang": {"C": [1.44], "Si": [1.64]}, "hydrogen_bonds": ["accepted from O, 1.76 Å from the H"], "height_over_the_clean_face's_outermost_heavy_atom_ang": 1.4, "binding_energy_eV": {"r²SCAN": 538.65, "HSE06": 538.62, "PBEsol": 538.72}, "shifts": [{"from": "the substrate's own line", "eV": {"r²SCAN": 0.68, "HSE06": 0.67, "PBEsol": 0.78}, "initial-state_part_in_r²SCAN_eV": 0.61, "final-state_part_in_r²SCAN_eV": 0.07}, {"from": "free SiMe(OMe)3's O bonded to C and Si", "eV": {"r²SCAN": 0.78, "HSE06": 0.78, "PBEsol": 0.75}, "initial-state_part_in_r²SCAN_eV": 1.58, "final-state_part_in_r²SCAN_eV": -0.8}], "in_r²SCAN": {"bader_charge_without_and_with_the_hole_e": [-1.39, -0.79], "species'_gain_of_bader_electrons_with_the_hole": 0.08, "range_of_the_like_atoms'_initial-state_shifts_from_this_one_eV": [-0.17, 0.05], "correction_for_the_hole's_images_already_included_eV": 2.23}}, {"line": "C 1s", "atom": "C3", "which_is": "C in SiMe(OMe)3 (which has no bond to the surface), bonded to 3 H and O", "atoms_like_it_with_itself": 3, "bond_lengths_ang": {"H": [1.09, 1.09, 1.09], "O": [1.44]}, "height_over_the_clean_face's_outermost_heavy_atom_ang": 1.2, "binding_energy_eV": {"r²SCAN": 292.58, "HSE06": 292.6, "PBEsol": 292.47}, "shifts": [{"from": "free SiMe(OMe)3's C bonded to 3 H and O", "eV": {"r²SCAN": 0.36, "HSE06": 0.36, "PBEsol": 0.3}, "initial-state_part_in_r²SCAN_eV": 1.11, "final-state_part_in_r²SCAN_eV": -0.75}], "in_r²SCAN": {"bader_charge_without_and_with_the_hole_e": [0.46, -0.56], "species'_gain_of_bader_electrons_with_the_hole": 0.06, "range_of_the_like_atoms'_initial-state_shifts_from_this_one_eV": [-0.11, 0.01], "correction_for_the_hole's_images_already_included_eV": 2.21}}, {"line": "C 1s", "atom": "C4", "which_is": "C in SiMe(OMe)3 (which has no bond to the surface), bonded to 3 H and Si", "atoms_like_it_with_itself": 1, "bond_lengths_ang": {"H": [1.09, 1.09, 1.09], "Si": [1.85]}, "height_over_the_clean_face's_outermost_heavy_atom_ang": 3.8, "binding_energy_eV": {"r²SCAN": 290.88, "HSE06": 290.91, "PBEsol": 290.9}, "shifts": [{"from": "free SiMe(OMe)3's C bonded to 3 H and Si", "eV": {"r²SCAN": 0.83, "HSE06": 0.83, "PBEsol": 0.78}, "initial-state_part_in_r²SCAN_eV": 1.37, "final-state_part_in_r²SCAN_eV": -0.54}], "in_r²SCAN": {"bader_charge_without_and_with_the_hole_e": [-0.83, -1.4], "species'_gain_of_bader_electrons_with_the_hole": 0.05, "correction_for_the_hole's_images_already_included_eV": 2.42}}], "agreement_of_the_functionals": {"shifts_whose_sign_they_agree_on": 6, "shifts_whose_sign_they_disagree_on": 0, "their_mean_span": "0.07 eV, or 10% of the shifts' mean size"}, "clean_face's_top_atoms'_binding_energies_in_r²SCAN_eV": ["O bonded to H and Si, 0.3 Å deep: 538.52", "Si bonded to 4 O, 1.4 Å deep: 108.74", "O bonded to 2 Si, 1.3 Å deep: 538.13", "Si bonded to 4 O, 1.8 Å deep: 108.64", "O bonded to 2 Si, 1.9 Å deep: 538.04", "Si bonded to 4 O, 2.3 Å deep: 108.73", "O bonded to 2 Si, 2.9 Å deep: 537.98", "Si bonded to 4 O, 2.9 Å deep: 108.63"], "structure": {"about": "In Å, with z along the outward normal. The atoms with lines are numbered, and the rest of the species and the slab's nearest atoms follow.", "cell_ang": [[12.857, 0.0, 0.0], [-2.052, 12.692, 0.0], [0.0, 0.0, 23.0]], "atoms": ["Si1 0.00 0.00 0.00", "O2 -1.33 0.63 -0.72", "C3 -2.59 -0.04 -0.84", "C4 -0.38 -0.58 1.71", "H -0.73 0.24 2.33", "H -1.17 -1.34 1.70", "H 0.49 -1.03 2.19", "C 0.41 -2.63 -0.76", "O 0.67 -1.22 -0.87", "H -0.64 -2.85 -0.98", "H 0.66 -2.98 0.24", "H 1.03 -3.14 -1.49", "H -3.26 0.31 -0.05", "H -2.47 -1.12 -0.76", "H -3.02 0.20 -1.81", "C 2.34 1.19 0.55", "O 1.05 1.24 -0.09", "H 2.72 2.21 0.59", "H 3.03 0.58 -0.04", "H 2.25 0.79 1.56", "H 2.09 -0.83 -1.76", "H -1.08 2.09 -1.69", "H 1.83 2.49 -1.69", "O -2.89 -3.51 -2.02", "O 2.60 3.02 -1.91", "O 2.83 -0.64 -2.37", "O -0.94 2.69 -2.45", "O -1.41 -1.80 -3.40", "O -2.61 1.53 -4.25", "O -5.07 1.41 -3.37", "O 2.30 -4.96 -3.39", "H -2.84 -4.47 -2.01", "O 1.09 -1.64 -4.19", "O -4.00 -1.95 -3.81", "Si -2.68 -2.80 -3.48", "H -7.40 -0.58 -1.77", "Si -1.09 1.95 -3.89", "O -0.28 -5.10 -3.84", "O -0.26 0.56 -3.91", "Si -4.08 2.19 -4.38", "Si 2.63 -1.25 -3.86", "Si 1.04 -5.97 -3.48", "O 3.47 -2.63 -4.00", "O -6.54 -0.19 -1.95"]}, "run_times": ["the ground state of a slab in VASP, in PBEsol and then r²SCAN and then HSE06, with its answer to a field (132 atoms): 1,339 s on 16 vCPUs (Intel Xeon).", "a core hole of a slab in VASP, in PBEsol and then r²SCAN and then HSE06, 4 runs (132 atoms): 579 to 1,009 s each on 16 vCPUs (AMD EPYC, Intel Xeon)."]}